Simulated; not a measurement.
{"material": "amorphous SiO₂/largely crystalline HfO₂ with an oxide layer of 75% Rb and 25% Y", "family": "dipole layers between amorphous silica and largely crystalline hafnia", "design": {"dopant": "Rb", "codopant": "Y", "share": 25}, "added_cations_1e14_per_cm2": {"Rb": 5.44, "Y": 1.81}, "method": "Learned potentials made this structure. NEP89 quenched the two films, and PET-MAD relaxed them, and then, with every mass set to 25 u, melted the middle of the stack at 5000 K, held it at 3200 K for 4.5 ps, cooled it to 1400 K in 9 ps and then to 100 K, and relaxed it. r²SCAN at 500 eV (PAW, Γ point, dipole correction) then relaxed it for up to 12 steps, towards 0.12 eV/Å. Atoms tagged 0 stayed where the potentials put them, and those tagged 2 moved as one body. The undoped stacks' and crystalline oxides' values were calculated beforehand in the DFT code, with the same PAW files. A threshold shift is the vacuum step of a blank, which is the same stack with a layer of HfO₂, less this stack's.", "check_against_measurements": "This method missed its check: for six elements, differences between mean shifts were 0.32 V off, where 0.25 was allowed and predicting no change gives 0.44. That supports a large change's direction, and not its size. The other quantities are unchecked. No measured shift was compared for Rb. Measured with Y alone, in other stacks: −0.14 V for 0.1 nm of its oxide, and −0.22 V for 0.7 nm (Zheng et al., IEEE Transactions on Electron Devices, 2022).", "limits": "There is no silicon channel, gate metal or fixed charge, and the layer was put at the interface by hand. The potentials have no explicit long-range electrostatics. PET-MAD's energies favour large dipoles more than r²SCAN's do, so it probably exaggerates differences between layers. The slab's free faces can set its gap. The melt's height is fixed by an assumed volume for each oxide, which the added thickness mostly repeats.", "note": "This is one small glass. Its step scatters from glass to glass by 0.6 to 1.2 V, depending on the layer, so only the mean of many is a prediction. A state's shares are as the DFT code divides it among the atoms, and another division would give other shares.", "zero_of_the_shifts": "The blank only adds HfO₂ to HfO₂, which should shift nothing, yet its vacuum step lies 0.26 ± 0.05 V from that of the stack with no layer, for an unknown cause. So the zero of these shifts is unsure by about that much, and those from the blank were mostly more negative than the measured ones.", "threshold_shift_of_all_cells_V": {"mean": -1.668, "standard_error": 0.107, "cells": 122, "mean_from_the_stack_with_no_layer": -1.406}, "r2SCAN": {"vacuum_step_hafnia_less_silica_eV": 0.891, "slab_gap_eV": 2.898, "highest_filled_state_shares": {"O": 0.94, "Si": 0.0, "Hf": 0.06, "Rb": 0.0, "Y": 0.0}, "lowest_empty_state_shares": {"O": 0.7, "Si": 0.24, "Hf": 0.0, "Rb": 0.05, "Y": 0.0}, "threshold_shift_V": -2.187, "largest_force_left_eV_per_angstrom": 0.067, "dopants": {"Rb": {"effective_coordination_number": 5.32, "oxygen_bond_angstrom": 2.908, "share_of_its_oxygens_on_Si": 0.57, "share_of_its_oxygens_on_Hf": 0.46}, "Y": {"effective_coordination_number": 4.98, "oxygen_bond_angstrom": 2.21, "share_of_its_oxygens_on_Si": 0.27, "share_of_its_oxygens_on_Hf": 0.73}}, "Si_O_Si_bridges": 45, "oxygens_on_one_Si": 6, "O_O_bonds": 0}, "structure_from_the_learned_potentials": {"cell_angstrom": [10.5, 10.5, 29.0], "elements": "O O Si O O O O Si O O O Si O O O Si O Si Si O O O O O O O Si O Si Si O O O Si O O Si O Si O Si O O O O Si O O Si O Si O O O O Si O O Si O O Si Si O O Si Si O Si Si O O O O Hf O O O O O O O O O Hf Hf O Hf Hf O O Hf O Hf O O O Hf O Hf Hf O O O O O O Hf Hf O O O Hf Hf O O Hf O Hf O O Hf O O O Hf O O O O Hf Hf O Hf O O O Hf O O O O Hf Hf O Rb O Rb O O Y O Rb Y O Rb Rb Rb", "tags": "10001001100001100100101100100110101011111001100111110011100001001111001122121112221222121112211211212121222122111212121122221221111222112111212111111111111111", "positions_angstrom": [[4.846, 8.273, 10.398], [10.329, 9.98, 5.264], [3.38, 1.358, 5.967], [6.757, 5.049, 8.161], [0.55, 9.512, 9.885], [6.169, 8.656, 5.464], [4.841, 9.188, 7.646], [5.579, 8.519, 13.579], [5.408, 4.234, 12.831], [3.032, 5.545, 5.039], [8.821, 7.913, 5.34], [7.364, 7.682, 6.007], [7.902, 3.769, 6.192], [7.454, 7.697, 10.199], [4.496, 0.727, 9.836], [0.332, 0.782, 6.082], [10.494, 8.426, 7.372], [3.942, 2.182, 8.993], [10.331, 9.633, 8.462], [9.469, 2.91, 8.188], [8.896, 5.048, 9.86], [4.723, 3.605, 8.788], [5.556, 5.802, 10.327], [3.022, 9.263, 9.231], [10.488, 4.592, 6.484], [1.016, 7.548, 5.073], [9.972, 3.885, 9.404], [3.54, 8.05, 5.701], [9.413, 3.357, 6.628], [6.025, 7.278, 10.881], [10.12, 6.068, 11.985], [0.295, 0.471, 7.686], [10.215, 3.45, 10.985], [10.304, 8.426, 5.742], [6.19, 7.428, 12.476], [1.853, 0.997, 5.647], [1.998, 9.064, 10.443], [8.801, 9.69, 8.936], [5.587, 1.074, 13.314], [8.118, 4.343, 12.452], [3.43, 1.015, 11.155], [9.912, 2.078, 5.76], [6.963, 6.157, 5.704], [6.634, 3.447, 10.515], [0.886, 4.584, 8.957], [3.625, 4.202, 5.805], [1.872, 6.428, 7.204], [1.757, 7.599, 11.103], [7.496, 8.75, 8.936], [2.857, 2.302, 10.254], [5.984, 4.486, 9.462], [2.453, 10.284, 11.495], [3.558, 1.579, 7.574], [3.666, 2.724, 5.116], [6.814, 1.983, 12.717], [4.719, 9.457, 9.233], [5.966, 10.025, 12.971], [4.324, 0.111, 5.5], [2.386, 6.914, 5.721], [5.187, 4.408, 6.173], [7.48, 7.823, 7.607], [0.802, 7.137, 12.433], [4.714, 9.126, 6.045], [2.556, 3.998, 7.029], [0.302, 8.529, 13.059], [9.291, 4.802, 11.454], [6.656, 3.562, 12.19], [4.22, 1.456, 12.458], [6.7, 4.818, 6.55], [1.29, 4.928, 7.44], [1.758, 6.404, 13.48], [6.374, 9.839, 9.28], [6.387, 5.71, 23.897], [1.137, 8.464, 22.136], [2.831, 7.058, 17.824], [1.129, 5.736, 21.945], [6.958, 6.407, 17.607], [2.407, 1.818, 19.522], [8.458, 4.469, 18.108], [4.641, 8.466, 22.124], [4.639, 0.491, 21.939], [6.387, 0.46, 23.892], [7.977, 9.345, 18.173], [2.884, 5.711, 23.89], [9.89, 9.584, 22.434], [8.135, 1.747, 23.529], [1.437, 5.395, 18.168], [8.136, 6.996, 23.526], [1.078, 0.24, 19.753], [0.633, 2.97, 17.747], [0.644, 10.39, 17.906], [4.637, 1.749, 23.523], [4.636, 3.214, 22.134], [4.661, 5.286, 19.814], [10.002, 1.482, 20.108], [9.887, 8.149, 23.961], [6.343, 8.34, 14.969], [9.571, 3.041, 18.905], [6.385, 8.151, 23.948], [4.307, 1.264, 19.851], [4.637, 7.001, 23.518], [2.479, 0.055, 15.339], [6.385, 2.901, 23.958], [3.218, 2.753, 16.588], [1.133, 3.212, 22.133], [9.884, 5.707, 23.897], [8.143, 8.461, 22.136], [8.224, 0.183, 19.714], [9.882, 4.331, 22.426], [9.883, 2.899, 23.954], [6.49, 4.501, 20.306], [9.993, 4.468, 20.315], [7.807, 5.848, 19.4], [2.883, 4.332, 22.426], [1.674, 7.605, 16.325], [2.89, 8.15, 23.947], [3.875, 0.967, 16.264], [9.89, 0.458, 23.905], [2.534, 3.589, 18.325], [3.119, 9.88, 20.253], [2.884, 2.9, 23.953], [2.89, 9.583, 22.422], [8.142, 0.485, 21.948], [4.638, 5.736, 21.941], [9.53, 6.88, 19.401], [1.135, 1.747, 23.525], [2.891, 0.459, 23.89], [8.003, 1.731, 18.538], [5.317, 1.281, 14.884], [6.242, 10.034, 20.268], [4.846, 8.546, 19.59], [6.387, 4.332, 22.428], [8.133, 3.207, 22.134], [1.134, 6.998, 23.525], [4.552, 3.118, 19.191], [9.887, 9.531, 20.266], [8.134, 5.735, 21.944], [0.819, 6.101, 19.922], [6.107, 7.044, 19.912], [4.612, 0.475, 18.08], [1.132, 0.489, 21.944], [2.734, 4.564, 20.306], [6.393, 9.584, 22.423], [7.203, 8.099, 16.759], [3.946, 5.287, 17.854], [10.216, 5.433, 15.781], [4.526, 8.235, 17.669], [0.068, 1.245, 15.746], [4.022, 8.293, 13.736], [9.008, 7.852, 16.17], [10.163, 8.486, 17.901], [3.534, 7.043, 19.855], [2.983, 4.949, 11.354], [2.059, 8.598, 14.495], [1.402, 7.853, 19.056], [6.307, 3.379, 17.022], [4.141, 5.447, 14.808], [8.722, 9.979, 11.932]]}, "structure_after_r2SCAN": {"cell_angstrom": [10.5, 10.5, 29.0], "elements": "O O Si O O O O Si O O O Si O O O Si O Si Si O O O O O O O Si O Si Si O O O Si O O Si O Si O Si O O O O Si O O Si O Si O O O O Si O O Si O O Si Si O O Si Si O Si Si O O O O Hf O O O O O O O O O Hf Hf O Hf Hf O O Hf O Hf O O O Hf O Hf Hf O O O O O O Hf Hf O O O Hf Hf O O Hf O Hf O O Hf O O O Hf O O O O Hf Hf O Hf O O O Hf O O O O Hf Hf O Rb O Rb O O Y O Rb Y O Rb Rb Rb", "tags": "10001001100001100100101100100110101011111001100111110011100001001111001122121112221222121112211211212121222122111212121122221221111222112111212111111111111111", "positions_angstrom": [[4.844, 8.309, 10.379], [10.329, 9.98, 5.264], [3.38, 1.358, 5.967], [6.757, 5.049, 8.161], [0.571, 9.499, 9.869], [6.169, 8.656, 5.464], [4.841, 9.188, 7.646], [5.617, 8.629, 13.547], [5.478, 4.306, 12.835], [3.032, 5.545, 5.039], [8.821, 7.913, 5.34], [7.364, 7.682, 6.007], [7.902, 3.769, 6.192], [7.433, 7.702, 10.186], [4.524, 0.762, 9.837], [0.332, 0.782, 6.082], [10.494, 8.426, 7.372], [3.938, 2.19, 8.994], [10.331, 9.633, 8.462], [9.469, 2.91, 8.188], [8.946, 5.086, 9.851], [4.723, 3.605, 8.788], [5.524, 5.832, 10.306], [3.034, 9.338, 9.218], [10.488, 4.592, 6.484], [1.016, 7.548, 5.073], [9.981, 3.888, 9.404], [3.54, 8.05, 5.701], [9.413, 3.357, 6.628], [6.002, 7.302, 10.879], [10.234, 6.068, 11.959], [0.295, 0.471, 7.686], [10.218, 3.446, 10.974], [10.304, 8.426, 5.742], [6.174, 7.478, 12.463], [1.853, 0.997, 5.647], [2.026, 9.08, 10.441], [8.803, 9.688, 8.927], [5.62, 1.148, 13.277], [8.167, 4.4, 12.436], [3.446, 1.044, 11.157], [9.912, 2.078, 5.76], [6.963, 6.157, 5.704], [6.66, 3.496, 10.51], [0.898, 4.57, 8.948], [3.625, 4.202, 5.805], [1.872, 6.428, 7.204], [1.85, 7.596, 11.059], [7.495, 8.757, 8.938], [2.839, 2.3, 10.233], [5.97, 4.51, 9.467], [2.487, 10.302, 11.498], [3.558, 1.579, 7.574], [3.666, 2.724, 5.116], [6.866, 2.042, 12.692], [4.729, 9.491, 9.23], [5.951, 10.11, 12.844], [4.324, 0.111, 5.5], [2.386, 6.914, 5.721], [5.187, 4.408, 6.173], [7.48, 7.823, 7.607], [0.904, 7.168, 12.417], [4.714, 9.126, 6.045], [2.556, 3.998, 7.029], [0.378, 8.583, 12.95], [9.353, 4.838, 11.449], [6.71, 3.616, 12.188], [4.241, 1.56, 12.427], [6.7, 4.818, 6.55], [1.29, 4.928, 7.44], [1.842, 6.476, 13.489], [6.383, 9.866, 9.247], [6.598, 6.014, 23.847], [1.348, 8.768, 22.086], [3.037, 7.328, 17.767], [1.34, 6.041, 21.895], [7.334, 6.78, 17.479], [2.608, 2.108, 19.48], [8.611, 4.715, 18.069], [4.852, 8.77, 22.074], [4.85, 0.795, 21.889], [6.598, 0.764, 23.842], [8.169, 9.659, 18.139], [3.096, 6.016, 23.84], [10.101, 9.888, 22.384], [8.346, 2.051, 23.479], [1.676, 5.678, 18.128], [8.347, 7.3, 23.476], [1.297, 0.529, 19.719], [0.817, 3.282, 17.712], [0.901, 10.693, 17.852], [4.848, 2.053, 23.473], [4.847, 3.519, 22.084], [4.872, 5.563, 19.771], [10.206, 1.77, 20.064], [10.098, 8.453, 23.911], [6.486, 8.524, 14.87], [9.766, 3.33, 18.888], [6.596, 8.456, 23.898], [4.515, 1.535, 19.824], [4.848, 7.305, 23.468], [2.568, 0.259, 15.266], [6.596, 3.205, 23.908], [3.392, 2.963, 16.534], [1.344, 3.516, 22.083], [10.095, 6.011, 23.847], [8.354, 8.765, 22.086], [8.421, 0.481, 19.687], [10.093, 4.635, 22.376], [10.094, 3.203, 23.904], [6.704, 4.796, 20.246], [10.204, 4.774, 20.256], [8.027, 6.144, 19.333], [3.094, 4.636, 22.376], [1.834, 7.833, 16.276], [3.101, 8.455, 23.897], [3.959, 1.146, 16.255], [10.101, 0.763, 23.855], [2.742, 3.852, 18.29], [3.32, 10.173, 20.204], [3.095, 3.204, 23.903], [3.101, 9.888, 22.372], [8.353, 0.789, 21.898], [4.849, 6.04, 21.891], [9.758, 7.152, 19.304], [1.346, 2.052, 23.475], [3.102, 0.764, 23.84], [8.202, 2.009, 18.499], [5.4, 1.345, 14.846], [6.429, 10.335, 20.214], [5.053, 8.834, 19.518], [6.598, 4.637, 22.378], [8.344, 3.512, 22.084], [1.345, 7.302, 23.475], [4.753, 3.384, 19.144], [10.098, 9.817, 20.191], [8.345, 6.04, 21.894], [1.053, 6.397, 19.876], [6.309, 7.315, 19.78], [4.777, 0.724, 18.039], [1.343, 0.793, 21.894], [2.937, 4.856, 20.247], [6.604, 9.888, 22.373], [7.437, 8.476, 16.661], [4.177, 5.556, 17.793], [10.276, 5.768, 15.927], [4.721, 8.518, 17.593], [0.207, 1.588, 15.736], [4.067, 8.414, 13.747], [9.245, 8.386, 16.017], [10.356, 8.818, 17.883], [3.744, 7.33, 19.778], [3.059, 4.866, 11.587], [2.094, 8.802, 14.461], [1.614, 8.142, 18.99], [6.48, 3.542, 17.004], [4.355, 5.65, 14.886], [8.718, 9.916, 12.057]]}, "run_times": ["melt and quench of 2 cells with the learned potential PET-MAD, 64 runs (158 atoms): 3,027 to 5,849 s each on 4 vCPUs (AMD EPYC).", "r²SCAN relaxation, 123 runs (158 atoms): 144 to 1,060 s each on 16 vCPUs (AMD EPYC, Intel Xeon).", "HSE06 single point, 4 runs (158 atoms): 428 to 952 s each on 16 vCPUs (AMD EPYC, Intel Xeon)."]}